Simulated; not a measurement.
{"material": "amorphous SiO₂/largely crystalline HfO₂ with an oxide layer of 75% Mg and 25% Y", "family": "dipole layers between amorphous silica and largely crystalline hafnia", "design": {"dopant": "Mg", "codopant": "Y", "share": 25}, "added_cations_1e14_per_cm2": {"Mg": 5.44, "Y": 1.81}, "method": "Learned potentials made this structure. NEP89 quenched the two films, and PET-MAD relaxed them, and then, with every mass set to 25 u, melted the middle of the stack at 5000 K, held it at 3200 K for 4.5 ps, cooled it to 1400 K in 9 ps and then to 100 K, and relaxed it. r²SCAN at 500 eV (PAW, Γ point, dipole correction) then relaxed it for up to 12 steps, towards 0.12 eV/Å. Atoms tagged 0 stayed where the potentials put them, and those tagged 2 moved as one body. The undoped stacks' and crystalline oxides' values were calculated beforehand in the DFT code, with the same PAW files. A threshold shift is the vacuum step of a blank, which is the same stack with a layer of HfO₂, less this stack's.", "check_against_measurements": "This method missed its check: for six elements, differences between mean shifts were 0.32 V off, where 0.25 was allowed and predicting no change gives 0.44. That supports a large change's direction, and not its size. The other quantities are unchecked. Measured with Y alone, in other stacks: −0.14 V for 0.1 nm of its oxide, and −0.22 V for 0.7 nm (Zheng et al., IEEE Transactions on Electron Devices, 2022).", "limits": "There is no silicon channel, gate metal or fixed charge, and the layer was put at the interface by hand. The potentials have no explicit long-range electrostatics. PET-MAD's energies favour large dipoles more than r²SCAN's do, so it probably exaggerates differences between layers. The slab's free faces can set its gap. The melt's height is fixed by an assumed volume for each oxide, which the added thickness mostly repeats.", "note": "This is one small glass. Its step scatters from glass to glass by 0.6 to 1.2 V, depending on the layer, so only the mean of many is a prediction. A state's shares are as the DFT code divides it among the atoms, and another division would give other shares.", "zero_of_the_shifts": "The blank only adds HfO₂ to HfO₂, which should shift nothing, yet its vacuum step lies 0.26 ± 0.05 V from that of the stack with no layer, for an unknown cause. So the zero of these shifts is unsure by about that much, and those from the blank were mostly more negative than the measured ones.", "threshold_shift_of_all_cells_V": {"mean": -0.3, "standard_error": 0.068, "cells": 128, "mean_from_the_stack_with_no_layer": -0.035}, "r2SCAN": {"vacuum_step_hafnia_less_silica_eV": -0.924, "slab_gap_eV": 4.438, "highest_filled_state_shares": {"O": 0.95, "Si": 0.0, "Hf": 0.05, "Mg": 0.0, "Y": 0.0}, "lowest_empty_state_shares": {"O": 0.39, "Si": 0.0, "Hf": 0.6, "Mg": 0.0, "Y": 0.0}, "threshold_shift_V": -0.352, "largest_force_left_eV_per_angstrom": 0.106, "dopants": {"Mg": {"effective_coordination_number": 4.08, "oxygen_bond_angstrom": 2.014, "share_of_its_oxygens_on_Si": 0.46, "share_of_its_oxygens_on_Hf": 0.71}, "Y": {"effective_coordination_number": 5.42, "oxygen_bond_angstrom": 2.308, "share_of_its_oxygens_on_Si": 0.27, "share_of_its_oxygens_on_Hf": 0.82}}, "Si_O_Si_bridges": 42, "oxygens_on_one_Si": 12, "O_O_bonds": 0}, "structure_from_the_learned_potentials": {"cell_angstrom": [10.5, 10.5, 28.0], "elements": "O O O O O O Si O Si Si Si O O O O O Si Si Si O O O O O O Si Si Si O O O Si O O O O Si O O O O Si O O O O Si Si O O Si Si O O Si O O O O O Si Si Si Si O O O Si O O O Si O O Hf O O Hf Hf Hf O O O Hf O O O O Hf O O O Hf O O Hf O O O O Hf O Hf O O Hf O O O O O O Hf Hf Hf O Hf Hf O O O Hf Hf O Hf O O O Hf O Hf O O O O O O O O Hf Hf O O Hf O Mg O Mg O O O O Mg O Y Mg O Y Mg Mg O", "tags": "01000110010010111010110110011101111010000110111101110000110000011010101022221112112112212212212122211122122221112211111112221112121121212122221111111111111111111", "positions_angstrom": [[2.609, 7.785, 8.078], [9.798, 3.166, 9.813], [5.663, 5.964, 8.295], [4.306, 8.141, 6.13], [8.296, 1.01, 5.966], [9.508, 6.862, 11.163], [9.846, 2.327, 11.216], [8.242, 5.737, 7.29], [5.286, 4.387, 8.229], [0.522, 6.3, 10.945], [10.488, 8.053, 6.244], [6.395, 3.799, 7.22], [2.291, 4.237, 16.924], [2.153, 3.563, 5.51], [5.287, 3.977, 9.84], [1.187, 9.811, 9.171], [2.279, 3.053, 15.718], [8.825, 5.439, 5.804], [1.304, 8.243, 8.848], [3.838, 4.085, 7.567], [4.174, 1.332, 9.406], [2.865, 3.806, 14.4], [0.274, 1.742, 5.8], [8.36, 2.279, 11.757], [3.485, 10.041, 14.062], [6.728, 1.001, 6.297], [0.624, 3.317, 6.044], [3.185, 9.724, 12.48], [7.629, 7.023, 9.567], [9.159, 9.194, 9.832], [6.477, 1.127, 7.925], [5.456, 0.43, 8.992], [4.521, 7.368, 16.034], [6.243, 0.003, 10.333], [4.212, 5.088, 12.345], [6.797, 8.0, 7.314], [0.724, 3.582, 9.211], [1.538, 8.068, 5.726], [9.853, 0.628, 7.994], [2.889, 5.972, 6.055], [6.051, 10.086, 5.873], [1.059, 7.669, 13.378], [10.264, 0.825, 10.727], [4.785, 4.361, 5.15], [2.768, 0.5, 11.518], [1.806, 2.406, 9.578], [3.002, 1.71, 10.453], [10.182, 10.407, 9.424], [9.567, 6.902, 5.506], [1.002, 4.954, 10.13], [6.102, 9.686, 11.741], [8.421, 7.965, 10.59], [9.976, 4.324, 5.474], [4.895, 9.647, 8.194], [7.15, 6.618, 8.107], [6.222, 2.207, 5.313], [1.824, 7.563, 14.787], [1.321, 7.465, 10.226], [7.487, 4.775, 5.041], [0.604, 3.731, 7.598], [3.409, 4.463, 6.033], [5.507, 8.925, 6.876], [6.265, 3.812, 5.599], [4.84, 3.909, 11.432], [4.57, 9.088, 11.838], [0.049, 7.833, 7.896], [0.431, 2.892, 12.322], [2.859, 7.511, 6.494], [10.402, 5.608, 15.274], [9.984, 9.557, 5.895], [6.254, 0.177, 13.013], [9.77, 0.587, 6.387], [8.856, 3.591, 20.945], [1.863, 8.842, 20.952], [7.107, 10.255, 21.43], [3.607, 1.196, 22.959], [6.882, 10.108, 19.187], [5.452, 3.818, 18.736], [3.394, 0.887, 17.851], [5.358, 2.342, 22.533], [0.164, 4.785, 19.302], [8.88, 0.797, 14.16], [3.612, 8.887, 22.91], [0.203, 0.444, 17.387], [7.19, 4.939, 19.342], [1.86, 6.12, 21.142], [7.109, 6.446, 22.955], [3.411, 1.879, 16.034], [7.108, 5.005, 21.429], [1.859, 3.592, 20.948], [5.062, 4.734, 16.972], [5.362, 3.589, 20.946], [3.608, 10.254, 21.434], [1.505, 1.832, 18.203], [8.858, 8.84, 20.949], [7.365, 1.894, 13.409], [0.11, 6.446, 22.957], [5.357, 0.868, 21.145], [7.109, 1.197, 22.955], [9.069, 1.378, 17.8], [3.625, 6.145, 17.445], [10.406, 7.405, 18.468], [8.858, 2.343, 22.53], [3.61, 3.637, 22.904], [3.524, 4.983, 19.242], [1.861, 7.591, 22.535], [1.859, 0.869, 21.144], [0.108, 1.197, 22.957], [3.61, 6.444, 22.955], [4.972, 10.272, 17.101], [10.067, 8.042, 13.888], [0.868, 2.26, 15.602], [0.109, 10.256, 21.433], [3.609, 5.005, 21.429], [6.588, 7.391, 16.167], [6.321, 7.414, 18.119], [1.919, 3.654, 18.859], [0.147, 7.386, 16.148], [6.021, 2.226, 14.978], [8.551, 3.368, 14.36], [6.861, 5.716, 14.986], [5.359, 7.592, 22.531], [1.859, 2.342, 22.533], [0.108, 8.888, 22.908], [5.301, 8.926, 18.881], [3.567, 10.093, 19.385], [3.459, 2.955, 11.41], [8.858, 0.866, 21.142], [1.693, 8.477, 18.823], [5.357, 8.84, 20.946], [8.656, 4.858, 15.601], [8.579, 6.766, 16.765], [5.359, 6.117, 21.14], [3.631, 7.612, 18.854], [7.106, 8.888, 22.905], [10.06, 9.39, 16.258], [7.109, 3.639, 22.907], [5.908, 3.256, 12.474], [0.106, 3.639, 22.904], [0.108, 5.007, 21.43], [8.859, 7.592, 22.534], [8.86, 6.119, 21.143], [1.885, 7.089, 17.173], [8.993, 5.945, 18.66], [6.632, 2.383, 18.263], [10.189, 2.274, 14.087], [7.344, 8.571, 11.682], [8.907, 9.462, 14.594], [3.826, 2.54, 18.865], [0.381, 10.043, 19.174], [2.136, 9.778, 17.166], [1.122, 6.201, 12.487], [8.464, 2.918, 18.902], [7.226, 9.159, 15.652], [7.154, 0.536, 17.199], [3.129, 8.749, 15.606], [1.879, 8.749, 12.474], [5.175, 4.268, 14.44], [2.187, 4.224, 12.582], [4.697, 0.829, 14.84], [8.879, 4.288, 17.49]]}, "structure_after_r2SCAN": {"cell_angstrom": [10.5, 10.5, 28.0], "elements": "O O O O O O Si O Si Si Si O O O O O Si Si Si O O O O O O Si Si Si O O O Si O O O O Si O O O O Si O O O O Si Si O O Si Si O O Si O O O O O Si Si Si Si O O O Si O O O Si O O Hf O O Hf Hf Hf O O O Hf O O O O Hf O O O Hf O O Hf O O O O Hf O Hf O O Hf O O O O O O Hf Hf Hf O Hf Hf O O O Hf Hf O Hf O O O Hf O Hf O O O O O O O O Hf Hf O O Hf O Mg O Mg O O O O Mg O Y Mg O Y Mg Mg O", "tags": "01000110010010111010110110011101111010000110111101110000110000011010101022221112112112212212212122211122122221112211111112221112121121212122221111111111111111111", "positions_angstrom": [[2.609, 7.785, 8.078], [9.788, 3.14, 9.728], [5.663, 5.964, 8.295], [4.306, 8.141, 6.13], [8.296, 1.01, 5.966], [9.507, 6.753, 11.093], [9.805, 2.317, 11.133], [8.242, 5.737, 7.29], [5.286, 4.387, 8.229], [0.523, 6.222, 10.872], [10.488, 8.053, 6.244], [6.395, 3.799, 7.22], [2.358, 4.157, 16.677], [2.153, 3.563, 5.51], [5.344, 3.942, 9.808], [1.199, 9.801, 9.164], [2.353, 2.963, 15.498], [8.825, 5.439, 5.804], [1.303, 8.236, 8.838], [3.838, 4.085, 7.567], [4.226, 1.348, 9.375], [2.897, 3.738, 14.191], [0.274, 1.742, 5.8], [8.295, 2.251, 11.594], [3.539, 9.986, 13.912], [6.728, 1.001, 6.297], [0.624, 3.317, 6.044], [3.247, 9.679, 12.344], [7.606, 7.025, 9.565], [9.2, 9.147, 9.837], [6.477, 1.127, 7.925], [5.484, 0.416, 8.987], [4.587, 7.269, 15.75], [6.31, -0.034, 10.294], [4.288, 5.089, 12.272], [6.797, 8.0, 7.314], [0.739, 3.524, 9.185], [1.538, 8.068, 5.726], [9.853, 0.628, 7.994], [2.889, 5.972, 6.055], [6.051, 10.086, 5.873], [1.127, 7.649, 13.197], [10.261, 0.809, 10.702], [4.785, 4.361, 5.15], [2.834, 0.486, 11.438], [1.806, 2.331, 9.507], [3.025, 1.705, 10.39], [10.189, 10.384, 9.411], [9.567, 6.902, 5.506], [1.048, 4.878, 10.099], [6.141, 9.633, 11.685], [8.453, 7.917, 10.582], [9.976, 4.324, 5.474], [4.895, 9.647, 8.194], [7.15, 6.618, 8.107], [6.222, 2.207, 5.313], [1.879, 7.568, 14.603], [1.3, 7.403, 10.17], [7.487, 4.775, 5.041], [0.604, 3.731, 7.598], [3.409, 4.463, 6.033], [5.507, 8.925, 6.876], [6.265, 3.812, 5.599], [4.864, 3.882, 11.381], [4.62, 9.015, 11.709], [0.049, 7.833, 7.896], [0.396, 2.897, 12.21], [2.859, 7.511, 6.494], [10.49, 5.588, 15.022], [9.984, 9.557, 5.895], [6.239, 0.13, 12.954], [9.77, 0.587, 6.387], [8.957, 3.509, 20.665], [1.964, 8.76, 20.672], [7.207, 10.173, 21.15], [3.707, 1.114, 22.679], [6.982, 10.049, 18.889], [5.55, 3.74, 18.482], [3.49, 0.829, 17.598], [5.459, 2.261, 22.253], [0.248, 4.7, 19.022], [8.93, 0.732, 13.986], [3.712, 8.805, 22.63], [0.297, 0.39, 17.12], [7.275, 4.88, 19.065], [1.96, 6.038, 20.862], [7.21, 6.364, 22.674], [3.521, 1.83, 15.788], [7.208, 4.923, 21.149], [1.959, 3.51, 20.668], [5.135, 4.653, 16.713], [5.462, 3.507, 20.666], [3.708, 10.173, 21.154], [1.61, 1.754, 17.965], [8.958, 8.758, 20.668], [7.405, 1.845, 13.302], [0.21, 6.364, 22.676], [5.457, 0.786, 20.864], [7.209, 1.115, 22.675], [9.17, 1.337, 17.514], [3.705, 6.09, 17.202], [10.487, 7.337, 18.204], [8.958, 2.261, 22.25], [3.71, 3.556, 22.624], [3.62, 4.914, 18.977], [1.961, 7.509, 22.254], [1.959, 0.788, 20.864], [0.208, 1.116, 22.677], [3.711, 6.362, 22.675], [5.051, 10.204, 16.802], [10.125, 8.024, 13.625], [0.966, 2.116, 15.414], [0.209, 10.174, 21.153], [3.709, 4.923, 21.148], [6.655, 7.323, 15.882], [6.371, 7.34, 17.828], [2.01, 3.578, 18.6], [0.212, 7.339, 15.955], [6.151, 2.116, 14.931], [8.622, 3.295, 14.186], [6.93, 5.651, 14.724], [5.46, 7.51, 22.25], [1.959, 2.26, 22.252], [0.208, 8.806, 22.628], [5.407, 8.878, 18.598], [3.669, 10.021, 19.104], [3.447, 2.984, 11.307], [8.959, 0.785, 20.862], [1.794, 8.422, 18.565], [5.457, 8.758, 20.665], [8.74, 4.848, 15.332], [8.644, 6.729, 16.51], [5.46, 6.035, 20.86], [3.733, 7.558, 18.583], [7.206, 8.806, 22.625], [10.12, 9.333, 16.018], [7.209, 3.557, 22.626], [5.877, 3.141, 12.414], [0.206, 3.557, 22.623], [0.209, 4.925, 21.15], [8.96, 7.51, 22.253], [8.96, 6.037, 20.862], [1.968, 7.009, 16.945], [9.075, 5.873, 18.398], [6.734, 2.317, 18.027], [10.246, 2.193, 13.952], [7.396, 8.536, 11.689], [8.96, 9.39, 14.366], [3.924, 2.47, 18.608], [0.467, 9.973, 18.904], [2.22, 9.72, 16.916], [1.189, 6.152, 12.378], [8.574, 2.862, 18.621], [7.275, 9.092, 15.383], [7.255, 0.516, 16.888], [3.221, 8.696, 15.416], [1.953, 8.707, 12.28], [5.21, 4.197, 14.361], [2.217, 4.26, 12.442], [4.846, 0.691, 14.676], [8.956, 4.245, 17.206]]}, "run_times": ["melt and quench of 2 cells with the learned potential PET-MAD, 64 runs (161 atoms): 2,203 to 5,291 s each on 4 vCPUs (AMD EPYC, Intel Xeon).", "r²SCAN relaxation, 128 runs (161 atoms): 107 to 1,640 s each on 16 vCPUs (AMD EPYC, Intel Xeon).", "HSE06 single point, 4 runs (161 atoms): 355 to 599 s each on 16 vCPUs (AMD EPYC)."]}